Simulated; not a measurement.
{"formula": "TlCeBr4", "space_group": "C2/c", "property": "effective masses", "method": {"name": "r²SCAN+U without spin–orbit coupling or phonons, as the bare bands' conductivity masses, averaged over each edge's carriers at 300 K", "program": "The DFT code and BoltzTraP2 26.3.1"}, "notes": ["A carrier's mass is the harmonic mean over directions.", "The distance to the next band is the least at one k-point, among the states within 0.1 eV of the edge.", "A density-of-states mass is that of one band with both spins which would hold as many carriers.", "Spin–orbit coupling on its heavy atoms can change the masses markedly.", "The moments are held in their order, which a real crystal may have lost at 300 K. Another order, even of nearly the same energy, can halve or double a heavy mass.", "Values are capped at 50 mₑ. A heavier mass is only rough, and the interpolation's noise can make it far too light.", "These masses can depend strongly on the U, and with the same U two codes differed by a quarter in one of our tests. Real carriers in such a crystal may hop as small polarons, which are left out.", "Coordinates of k are in the reciprocal axes of the conventional cell.", "The remaining notes are on the crystal's structure and ground state.", "In our tests on UO₂, CeO₂ and CeF₃, the gap in r²SCAN+U was about 1 to 3 eV too narrow (against the measured gaps in Chen and Kaltsoyannis, J. Phys. Chem. C 126, 11426, 2022; Lukens et al., Chemical Science, 2023; and Itoh et al., Journal of Luminescence, 2009).", "r²SCAN+U can choose the wrong magnetic order, or give one to a crystal that really has none."], "caution": "Some of these results are doubtful; see the notes after them.", "structure": {"cell": {"a": 9.984, "b": 15.615, "c": 7.391, "beta": 127.32}, "sites": [["Tl", "4e", 0, 0.144, 0.25], ["Ce", "4e", 0, 0.5884, 0.25], ["Br", "8f", 0.1609, 0.2831, 0.6715], ["Br", "8f", 0.2266, 0.465, 0.2327]], "relaxed_in": "r²SCAN+U (U = 1 eV on Ce)", "starting_structure": "a calculated one from the Alexandria database"}, "values": {"electron_mass_mₑ": "over 50", "electron_masses_by_direction_mₑ": {"along c": 27, "along b": "over 50", "normal to the bc plane": "over 50"}, "electron_density_of_states_mass_mₑ": 16, "effective_density_of_conduction_states_at_300_K_per_cm3": 1.6e+21, "conduction_bottom_at": "Γ", "distance_to_the_next_conduction_band_of_its_spin_eV": 0.0, "distance_to_the_conduction_bottom_of_the_other_spin_eV": 0.87, "hole_mass_mₑ": "over 50", "hole_masses_by_direction_mₑ": {"at 16° from c": "over 50", "at 16° from the normal to the bc plane": "over 50", "along b": "over 50"}, "hole_density_of_states_mass_mₑ": 25, "effective_density_of_valence_states_at_300_K_per_cm3": 3.1e+21, "valence_top_at": "zone-boundary point k = (0, 1, 0)", "distance_to_the_next_valence_band_of_its_spin_eV": 0.0, "distance_to_the_valence_top_of_the_other_spin_eV": 0.72}, "ground_state": {"method": "r²SCAN+U", "program": "dft", "energy_above_hull_meV_per_atom": 49, "magnetic_order": "ferromagnetic", "kind_of_order_is_decided_in_this_method": false}, "notes_on_the_results": {"notes": ["Electrons, whose edge lies at Γ: 26.8 mₑ along c, 360 along b and 710 normal to the bc plane, with a harmonic mean of 72. Their density-of-states mass, that of one band with both spins which would hold as many carriers as all their valleys do, is 15.9 mₑ. At the edge's own wavevector, the next band of its spin lies 0.06 eV higher. Among the states within 0.1 eV of the edge, that vertical distance falls to zero. The other spin's edge lies about 0.87 eV higher.", "The valence band comes within 0.02 eV of its top at Γ too.", "Holes, whose edge lies at the zone-boundary point k = (0, 1, 0): 430 mₑ at 16° from c, 1300 at 16° from the normal to the bc plane and 4900 along b, with a harmonic mean of 920. Their band comes within 0.02 eV of that edge at Γ, where the gap counts as direct. Their density-of-states mass, that of one band with both spins which would hold as many carriers as all their valleys do, is 25.0 mₑ. At the edge's own wavevector, the next band of its spin lies 0.02 eV lower. Among the states within 0.1 eV of the edge, that vertical distance falls to zero. The other spin's edge lies about 0.72 eV lower.", "HSE06 puts the conduction bottom at zone-boundary point k = (1, 0, −0.5), so the electrons' masses may differ from these.", "HSE06 puts the valence top at zone-boundary point k = (0.5, 0.5, −0.5), so the holes' masses may differ from these.", "The gap of these bands, 2.01 eV, is well under HSE06's, 4.23, so their edges may be other states than the real ones, or have other shapes.", "The conduction band may be cerium's 4f, which r²SCAN misplaces.", "The remaining notes are on the crystal's structure and ground state.", "The magnetic order is undecided, since the lowest states are too close to rank with confidence."], "on_the_method": {"known_error": "We have no test on magnets or on bands as narrow as its electrons' and holes', whose masses depend strongly on the functional and the U, and whose real carriers often hop as small polarons."}}, "run_times": {"this_property": ["r²SCAN+U single point with band energies, 4 runs (12 atoms, 90 k-points, spin-polarised): from 34 s (bands at 39 k-points) to 4.2 min (bands at 320 k-points) on 16 vCPUs, summing to 8.7 min.", "BoltzTraP2, band interpolation and Boltzmann transport (12 atoms, 8 bands, 107 irreducible k-points): 3 s on 4 vCPUs (AMD EPYC).", "Together these used 2.3 vCPU-hours."]}}